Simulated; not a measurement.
{"formula": "ZrCrP", "space_group": "Pnma", "property": "electric field gradients and quadrupole couplings", "method": {"name": "r²SCAN", "program": "dft", "known_error": "In our tests on 74 crystals, none a known magnet or with a U, 83 quadrupole couplings lay typically 10% from the measured ones, but small ones can be far off, and in four salts with nearly degenerate d orbitals Fe's Mössbauer splittings were mostly 1.6 to 3 times too large."}, "notes": ["The gradients are for atoms at rest. Vzz is the tensor's principal value of largest size. A coupling is the size of eQVzz/h, for the isotope's tabulated quadrupole moment Q (Stone, IAEA, INDC(NDS)-0833, 2021).", "The gradients are those of the magnetic state, whose order, uneven filling of the orbitals or slight distortion can give a site a gradient or an asymmetry that the structure's symmetry forbids. Where it makes a site's atoms differ, the largest is given. An NQR line leaves out the hyperfine field of that order, which would split it.", "The remaining notes are on the crystal's structure and ground state.", "r²SCAN puts the magnetic metals Cr, Fe and Co too low in energy beside many of their compounds, so one that has been made can seem unstable, most of all where that element is among its competing phases.", "r²SCAN can give a metal moments that are too large, or that the real one lacks, and can choose the wrong order.", "r²SCAN's large moments on Cr made several metals' volumes over 5% too large in our tests."], "caution": "Some of these results are doubtful; see the notes after them.", "values": {"sites": {"Zr": {"Vzz_1e21_V_per_m2": 2.4, "asymmetry": 0.88, "isotope": "91Zr", "quadrupole_coupling_size_MHz": 10.2, "highest_NQR_line_MHz": 2.76}, "Cr": {"Vzz_1e21_V_per_m2": 1.39, "asymmetry": 0.96, "Vzz_axis": "at 25° to its shortest bond (to P)", "isotope": "53Cr", "quadrupole_coupling_size_MHz": 5.05, "highest_NQR_line_MHz": 2.88}, "P": {"Vzz_1e21_V_per_m2": 1.72, "asymmetry": 0.45}}}, "structure": {"cell": {"a": 6.45, "b": 3.737, "c": 7.659}, "sites": [["Zr", "4c", 0.0275, 0.25, 0.1735], ["Cr", "4c", 0.137, 0.25, 0.5571], ["P", "4c", 0.2674, 0.25, 0.8666]], "relaxed_in": "r²SCAN", "starting_structure": "a calculated one from the Materials Project"}, "ground_state": {"method": "r²SCAN", "program": "dft", "energy_above_hull_meV_per_atom": 21, "magnetic_order": "antiferromagnetic"}, "notes_on_the_results": {"notes": ["By Löwdin's projections, Cr's d orbitals hold 5.15 electrons, and dxy + dx²−y² − (dxz + dyz)/2 − dz² is +0.08, with z along the axis of Vzz. These counts move charge from anions to cations, so they compare only between sites with like neighbours, and to about 0.03 electron. A positive imbalance makes Vzz more positive, but uneven p orbitals, which aren't counted, often outweigh it.", "At Zr and P, a coarser mesh of k-points may change the gradient by up to a quarter, or by 0.04 × 10²¹ V/m² where it is small.", "Where the asymmetry is near 1, Vzz's sign and axis say little."]}, "run_times": {"this_property": ["r²SCAN single point with electric field gradients, 2 runs (12 atoms, spin-polarised): 74 s (480 k-points) and 77 s (1,008 k-points) on 16 vCPUs (AMD EPYC).", "r²SCAN single point (12 atoms, 480 k-points, spin-polarised): 46 s on 16 vCPUs (AMD EPYC).", "Together these used 53 vCPU-minutes."]}}